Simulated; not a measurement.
{"step": "Ru(EtCp)(dmpd)* → Ru(cyclo[C(CH2CH3)CCHCHCH])(dmpd)* + H*", "abbreviations": {"dmpd": "2,4-dimethylpentadienyl, C7H11", "EtCp": "ethylcyclopentadienyl, C7H9"}, "face": "Ru(10-15)", "about": "Part of a network of reactions for the thermal atomic layer deposition of Ru on itself. The slab was cut from the crystal at rev-vdW-DF2's lattice (a = 2.711, c = 4.276 Å), and is 7.2 Å thick, with its lowest 50% of atoms held. It has narrow (0001) terraces, between steps of both close-packed sorts. In rev-vdW-DF2's tests of this slab with Cl, CO and an adatom, a finer k-mesh than the energies' moved an energy of adsorption by up to 0.01 eV (0.6%), a wider cell (where the site was the same) by 0.01 eV (0.6%), and more held layers by 0.13 eV (7.0%), where the percentages are of those energies' mean size.", "method": "Plane-wave PAW DFT in our DFT code. rev-vdW-DF2 made the structures and vibrations, from starts that learned potentials proposed, and r²SCAN+rVV10, optB88-vdW and RPBE are single points on those structures. optB88-vdW is close kin to rev-vdW-DF2, so their agreement shows little, and RPBE has no dispersion, so it binds large fragments too weakly. A star marks what is adsorbed. Each fragment is alone in its cell on a clean face, where a film that grows is crowded and rough. Energies are electronic, with no zero-point energy unless they say so. The slab is Ru100, with its lowest 50 atoms held, in a cell of 1.69 nm² by 25 Å, with a dipole correction. Its k-mesh is 2×2 shifted for structures and 2×2 shifted for energies, which are extrapolated from a Gaussian smearing of 0.2 eV. Each energy had a search for lower electronic states. rev-vdW-DF2's also tested for a magnet, and the other methods have spin only where it found one. Wavenumbers are with the slab held still, so by the reduced mass the stretch of a bond to one of its atoms is too low, by up to about half where that atom is much the lighter. Reactants and products are each at their lowest found, and apart, from runs that aren't among those timed here. For a metal complex that any cycle doses, a whole silane, H2, O2, O3 and N2O, that is only among the forms in which it lands from the gas. Free molecules and solids were relaxed in rev-vdW-DF2 too, in cells and meshes of their own, and each method has one cutoff for them and the slab. Atoms count as bonded within 1.22 times the sum of their covalent radii plus 0.1 Å, and hollows of different stacking aren't told apart.", "search": "The learned potential PET-MAD began 18 scans and 40 guesses with the bonds half made, and refined the lowest, which it also tried at 24 other places. Another learned potential climbed from 32 copies of the lowest tops. A second search began from a low pose of Ru(EtCp)(dmpd)* that DFT had relaxed, and DFT also tried pulling that apart. DFT tried 4 of the lowest paths, and a lower one may exist. Moves between sites and conformers are taken to be faster than the step. One calculator jumped between all these structures, which is the likely cause of any warning on its trajectory's energy.", "known_errors": ["Against 15 barriers of small molecules on Ru, Rh, Ir and NiAl, derived from measurements (three are those of functionals that match molecular beams, one of them RPBE), the mean absolute error was 0.41 eV (46% of the mean size) in rev-vdW-DF2, 0.50 (55%) in r²SCAN+rVV10, 0.35 (39%) in optB88-vdW and 0.16 (18%) in RPBE. On average rev-vdW-DF2 put the 7 from the gas 0.56 eV (77%) too low, the 5 splittings on the surface 0.29 eV (31%) too low and the 3 recombinations 0.28 eV (22%) too high. In rev-vdW-DF2, 29 differences between them of over 0.2 eV (0.87 on average) were 58% off, and 86% had the right sign. So rev-vdW-DF2 missed our pass mark (0.2 eV and 25%, with differences under 50% off and 85% right in sign). RPBE met it. Trends between faces are barely tested. No measured case had a halogen, a precursor or a large ligand, or was on Mo or a silicide.", "In all 26 whole reactions that were checked against tabulated enthalpies (of metal halides, carbonyls and RuO₄), all four methods put the way from the gaseous precursor to the film too far uphill, by a mean 1.6 to 1.9 eV a molecule (47% to 57% of the mean size). Their spread doesn't show this error, and how it's shared among the steps is unknown.", "A random 162 steps were searched again on PET-MAD alone, about three times as hard and from another seed. In rev-vdW-DF2 its top was over 0.1 eV lower (about 14% of a typical barrier) in 24, and that much higher in 11. Only 10 of the lower ones were converged saddles that lead to the products, and those were at most 0.5 eV lower.", "As a test of the program alone, VASP made r²SCAN+rVV10 single points on the same structures for 1099 steps of smaller fragments without spin. Its barriers differed from our DFT code's by a mean 0.004 eV (0.6% of their mean size), and by at most 0.03."], "outcome": "On the lowest proposed path DFT found no saddle, and its start relaxed straight to the products. The top is no stationary point: DFT relaxed it with its reacting coordinates held where PET-MAD's path was highest, and with springs on any other bond within the adsorbate that was about to part.", "top_above_the_free_molecule_eV": {"r²SCAN+rVV10": -4.31, "optB88-vdW": -3.71, "RPBE": -0.84, "signs": "agree"}, "reaction_energy_eV": {"r²SCAN+rVV10": -1.73, "optB88-vdW": -1.35, "RPBE": -0.8, "signs": "agree"}, "in_rev-vdW-DF2": {"apart": {"Ru(EtCp)(dmpd)*": "Ru to 3 Ru; C to 1 Ru (×4)", "Ru(cyclo[C(CH2CH3)CCHCHCH])(dmpd)*": "Ru to 5 Ru; C to 1 Ru (×9); H to 1 Ru", "H*": "H to 2 Ru"}, "along_the_path": {"top": {"eV_against_the_top_on_the_structures_mesh": 0.0, "parting_C34–H35_Å": 1.46, "bonded": "Ru to 3 Ru; C to 1 Ru (×6); H to 1 Ru"}, "after": {"eV_against_the_top_on_the_structures_mesh": -0.72, "parting_C34–H35_Å": 3.12, "bonded": "Ru to 3 Ru; C to 1 Ru (×6); H to 3 Ru"}}, "at_the_top": {"bonds_to_the_slab_Å": {"Ru1–Ru(s)": [2.54, 2.55, 3.12], "C2–Ru(s)": [2.17], "C5–Ru(s)": [2.46], "C10–Ru(s)": [2.17], "C12–Ru(s)": [2.27], "C13–Ru(s)": [2.12], "C34–Ru(s)": [2.09], "H35–Ru(s)": [1.69]}, "own_bonds_Å": {"C2–C5": 1.43, "C5–C6": 1.52, "C5–C10": 1.46, "C10–C12": 1.44, "Ru1–C13": 2.4, "C12–C13": 1.49, "Ru1–H15": 1.92, "C13–H15": 1.15, "C12–C16": 1.51, "C20–C24": 1.53, "Ru1–C27": 2.27, "C24–C27": 1.49, "Ru1–C28": 2.19, "C27–C28": 1.44, "Ru1–C30": 2.18, "C28–C30": 1.43, "Ru1–C32": 2.22, "C30–C32": 1.43, "Ru1–C34": 2.44, "C27–C34": 1.47, "C32–C34": 1.47}, "bader_charge_e": -0.52, "bader_charges_e": {"Ru1": 0.37, "C2": -0.16, "C5": -0.06, "C6": 0.02, "C10": -0.13, "C12": -0.07, "C13": -0.23, "C16": 0.03, "C20": 0.02, "C24": 0.05, "C27": -0.08, "C28": -0.12, "C30": -0.1, "C32": -0.1, "C34": -0.17}, "work_function_eV": {"clean": 4.87, "with_it": 3.98}, "d_band_centre_of_the_bonded_atoms_when_clean_eV": -1.4, "largest_move_of_a_slab_atom_Å": 0.19, "structure_Å": "Ru1 0.00 0.00 1.50; C2 0.60 -6.38 1.98; H3 -0.48 -6.55 1.95; H4 1.16 -7.19 2.46; C5 1.14 -5.07 2.09; C6 2.57 -4.94 2.60; H7 3.11 -4.12 2.11; H8 2.53 -4.73 3.69; H9 3.14 -5.87 2.45; C10 0.46 -3.78 1.99; H11 1.13 -2.93 2.15; C12 -0.93 -3.43 1.92; C13 -1.28 -1.98 1.96; H14 -2.29 -1.79 2.35; H15 -0.54 -1.43 2.65; C16 -2.07 -4.36 2.27; H17 -3.02 -3.95 1.90; H18 -2.15 -4.46 3.37; H19 -1.97 -5.36 1.84; C20 4.36 0.23 3.36; H21 4.68 1.15 2.84; H22 4.07 0.51 4.38; H23 5.22 -0.45 3.41; C24 3.19 -0.44 2.63; H25 3.51 -0.82 1.62; H26 2.90 -1.37 3.15; C27 1.99 0.45 2.50; C28 0.92 0.43 3.45; H29 0.84 -0.27 4.28; C30 -0.01 1.46 3.12; H31 -0.91 1.73 3.66; C32 0.51 2.11 1.95; H33 0.05 2.98 1.47; C34 1.84 1.60 1.61; H35 2.91 2.58 1.79; Ru(s) 1.17 -1.64 -0.88; Ru(s) -0.12 0.69 -0.95; Ru(s) -1.28 -1.50 -0.10; Ru(s) 1.27 -6.23 -0.08; Ru(s) -0.04 -3.86 -0.12; Ru(s) 3.06 2.41 0.12"}}, "notes": ["Whatever has over nine atoms other than H is in a wider cell than the rest. Each energy is taken against its own cell's clean slab.", "Another path has a saddle in rev-vdW-DF2, at +0.62 eV from this top."], "doubts": ["Some of these results are doubtful; see the notes after them."], "notes_on_the_results": {"doubts": ["Ru(cyclo[C(CH2CH3)CCHCHCH])(dmpd)* has a ring that lies on the slab, and holds its Ru by only one carbon, so it's well on the way to splitting."]}, "run_times": ["a search for a fragment's poses with the learned potential PET-MAD (135 atoms): 2,777 s on 16 vCPUs (AMD EPYC).", "a search for a step's saddles with the learned potential PET-MAD, 2 runs (135 atoms): 1,703 to 2,782 s each on 16 vCPUs (AMD EPYC, Intel Xeon).", "rev-vdW-DF2 search for a saddle and its ends in our DFT code, with the learned potential PET-MAD choosing the steps, 4 runs (135 atoms): 1,528 to 4,362 s each on 16 vCPUs (AMD EPYC, Intel Xeon).", "rev-vdW-DF2 relaxation of a slab in our DFT code (100 atoms): 60 s on 16 vCPUs (AMD EPYC).", "rev-vdW-DF2 single point on a slab in our DFT code, with a search for lower electronic states, 3 runs (100 to 135 atoms): 44 to 738 s each on 16 vCPUs (AMD EPYC).", "r²SCAN+rVV10 single point on a slab in our DFT code, with a search for lower electronic states, 2 runs (100 to 135 atoms): 226 to 440 s each on 16 vCPUs (AMD EPYC, Intel Xeon).", "optB88-vdW single point on a slab in our DFT code, with a search for lower electronic states, 2 runs (100 to 135 atoms): 54 to 119 s each on 16 vCPUs (AMD EPYC, Intel Xeon).", "RPBE single point on a slab in our DFT code, with a search for lower electronic states, 2 runs (100 to 135 atoms): 59 to 94 s each on 16 vCPUs (Intel Xeon).", "searches for saddles and their ends with a learned potential, and not DFT (135 atoms): 45 s on one shared H100.", "rev-vdW-DF2 force constants of an adsorbate by finite differences in our DFT code, 6 runs (135 atoms): 1,103 to 2,878 s each on 16 vCPUs (AMD EPYC, Intel Xeon)."]}